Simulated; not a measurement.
{"formula": "NaEuCl4", "space_group": "P2/c", "property": "band gap", "method": {"name": "HSE06, without phonons or spin–orbit coupling", "program": "dft", "known_error": "We have no test on trivalent europium, whose empty 4f level may set the gap, and in our tests on three chalcogenides of divalent europium, whose gaps start from 4f levels, HSE06 was 1 to 1.5 eV narrower than the measured gap."}, "notes": ["The least direct gap is taken within one spin.", "HSE06 with spin–orbit coupling isn't set up here for magnets.", "Spin–orbit coupling, which is left out, splits a partly filled f shell, and may change this gap markedly.", "Coordinates of k are in the reciprocal axes of the conventional cell.", "The remaining notes are on the crystal's structure and ground state.", "r²SCAN puts Eu's filled 4f levels too high, which narrows the gap of a compound of divalent Eu or closes it, and its volume can be 5% too small. It also binds trivalent Eu too weakly, by about 0.6 eV for each Eu atom beyond its usual error, in our test against measurement.", "r²SCAN+rVV10 can choose the wrong magnetic order, or give one to a crystal that really has none."], "caution": "The crystal's structure or ground state is in some doubt; see the notes after the results.", "structure": {"cell": {"a": 6.414, "b": 7.399, "c": 6.859, "beta": 90.53}, "sites": [["Na", "2e", 0, 0.1554, 0.25], ["Eu", "2f", 0.5, 0.6714, 0.25], ["Cl", "4g", 0.2455, 0.1034, 0.5734], ["Cl", "4g", 0.2627, 0.406, 0.07]], "relaxed_in": "r²SCAN+rVV10", "starting_structure": "a guess, made by putting other elements into another crystal's structure, and relaxing or resizing it with learned potentials"}, "values": {"band_gap_eV": 1.96, "gap_type": "indirect", "valence_top_at": "Γ", "conduction_bottom_at": "zone-boundary point k = (0.5, 0.5, 0)", "least_direct_gap_eV": 1.99, "least_direct_gap_at": "zone-boundary point k = (0, 0.5, 0)", "band_gap_with_spin_orbit_eV": null}, "ground_state": {"method": "r²SCAN+rVV10", "program": "dft", "energy_above_hull_meV_per_atom": 77, "band_gap_eV": 0.14, "magnetic_order": "ferromagnetic", "kind_of_order_is_decided_in_this_method": false}, "notes_on_the_results": {"notes": ["Both edges belong to the majority spin.", "The remaining notes are on the crystal's structure and ground state.", "Another structure of this formula, one from the Materials Project in space group P-1, lies 31 meV per atom below the crystal.", "Its Eu has a moment of about 6 μB, which marks it as trivalent, or nearly so. The real trivalent ion has no moment in its ground state, since its orbital moment, which is left out here, cancels its spin. r²SCAN+rVV10 also puts its one empty majority-spin 4f level at or just above the Fermi level, which closes any real gap or makes it far too narrow.", "The magnetic order is undecided, since the lowest states are too close to rank with confidence.", "The gap depends on the order: in r²SCAN+rVV10 and on the same k-points, another state, with opposed spins and no net moment, has a gap that is 0.17 eV wider."]}, "run_times": {"this_property": ["HSE06 single point with band energies (12 atoms, 24 k-points, bands at 6 k-points, spin-polarised): 15 s on 16 vCPUs (AMD EPYC)."]}}